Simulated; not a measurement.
{"material": "amorphous SiO₂/largely crystalline HfO₂ with an oxide layer of 75% Eu and 25% U", "family": "dipole layers between amorphous silica and largely crystalline hafnia", "design": {"dopant": "Eu", "codopant": "U", "share": 25}, "added_cations_1e14_per_cm2": {"Eu": 5.44, "U": 1.81}, "method": "Learned potentials made this structure. NEP89 quenched the two films, and PET-MAD relaxed them, and then, with every mass set to 25 u, melted the middle of the stack at 5000 K, held it at 3200 K for 4.5 ps, cooled it to 1400 K in 9 ps and then to 100 K, and relaxed it. r²SCAN in VASP at 420 eV (PAW, Γ point, dipole correction) then relaxed it for up to 12 steps, towards 0.12 eV/Å. Atoms tagged 0 stayed where the potentials put them, and those tagged 2 moved as one body. A threshold shift is the vacuum step of a blank, which is the same stack with a layer of HfO₂, less this stack's. The learned potential is poor for open 4f shells, so it melted Y in place of Eu, and only the DFT relaxation tells the two apart. There Eu is trivalent, with its 4f electrons held in the core, so their levels are left out of the gap. Our DFT code has no PAW file of Eu, Gd or Yb with 4f in the core, so VASP calculated these cells. The undoped ones are our DFT code's.", "check_against_measurements": "This method missed its check: for six elements, differences between mean shifts were 0.32 V off, where 0.25 was allowed and predicting no change gives 0.44. That supports a large change's direction, and not its size. The other quantities are unchecked. No measured shift was compared for Eu. No measured shift was compared for U.", "limits": "There is no silicon channel, gate metal or fixed charge, and the layer was put at the interface by hand. The potentials have no explicit long-range electrostatics. PET-MAD's energies favour large dipoles more than r²SCAN's do, so it probably exaggerates differences between layers. The slab's free faces can set its gap. The melt's height is fixed by an assumed volume for each oxide, which the added thickness mostly repeats.", "note": "This is one small glass. Its step scatters from glass to glass by 0.6 to 1.2 V, depending on the layer, so only the mean of many is a prediction. A state's shares are of its weight inside VASP's PAW spheres, and another division would give other shares.", "zero_of_the_shifts": "The blank only adds HfO₂ to HfO₂, which should shift nothing, yet its vacuum step lies 0.26 ± 0.05 V from that of the stack with no layer, for an unknown cause. So the zero of these shifts is unsure by about that much, and those from the blank were mostly more negative than the measured ones.", "threshold_shift_of_all_cells_V": {"mean": -0.337, "standard_error": 0.071, "cells": 123, "mean_from_the_stack_with_no_layer": -0.099}, "r2SCAN": {"vacuum_step_hafnia_less_silica_eV": -1.635, "slab_gap_eV": 2.157, "highest_filled_state_shares": {"O": 0.87, "Si": 0.0, "Hf": 0.05, "Eu": 0.05, "U": 0.04}, "lowest_empty_state_shares": {"O": 0.01, "Si": 0.0, "Hf": 0.0, "Eu": 0.01, "U": 0.98}, "threshold_shift_V": -0.19, "largest_force_left_eV_per_angstrom": 1.305, "dopants": {"Eu": {"effective_coordination_number": 5.71, "oxygen_bond_angstrom": 2.328, "share_of_its_oxygens_on_Si": 0.21, "share_of_its_oxygens_on_Hf": 0.62}, "U": {"effective_coordination_number": 5.18, "oxygen_bond_angstrom": 2.039, "share_of_its_oxygens_on_Si": 0.3, "share_of_its_oxygens_on_Hf": 0.0}}, "Si_O_Si_bridges": 43, "oxygens_on_one_Si": 10, "O_O_bonds": 0}, "structure_from_the_learned_potentials": {"cell_angstrom": [10.5, 10.5, 30.0], "elements": "O Si O O O O O O Si Si O O O Si O O O Si O O Si O O O Si Si O Si Si Si Si O O O O O O Si Si O Si O Si O O O O O Si Si O O O Si O O O Si O O Si O Si O O Si Si O O O O O Hf O O O Hf O O O O O O O O O Hf O Hf O O O O O O O Hf O O O O O Hf O Hf O O O Hf O Hf Hf Hf O O O Hf O Hf Hf O O O Hf Hf O Hf O Hf O O Hf O O O Hf O Hf Hf Hf O Hf O O O Eu Eu O O Eu Eu O U O O O U Eu O O O O O O Eu O O", "tags": "11000011000111110101000110110001100010001001010111000100100101010110100021211122221122221212212211122111121222221212111121122122212211111212211111111111111111111111111", "positions_angstrom": [[0.008, 4.018, 12.323], [0.812, 1.141, 9.516], [7.84, 9.416, 5.868], [8.157, 5.403, 7.658], [1.144, 0.239, 6.115], [3.814, 4.537, 5.856], [5.906, 8.793, 10.479], [6.491, 0.94, 10.015], [5.002, 1.686, 6.391], [2.759, 5.348, 6.818], [5.724, 2.92, 5.645], [5.17, 3.736, 12.659], [4.113, 10.395, 9.64], [2.235, 2.18, 17.745], [7.825, 4.398, 12.308], [7.581, 7.082, 11.108], [7.448, 3.324, 9.166], [9.286, 4.88, 11.725], [1.737, 1.59, 8.237], [3.455, 9.526, 12.131], [8.158, 5.497, 6.03], [0.932, 2.723, 5.917], [3.029, 6.828, 6.237], [9.258, 4.865, 10.087], [9.01, 7.721, 11.55], [9.995, 9.21, 8.921], [9.776, 8.498, 10.35], [1.184, 2.974, 11.93], [6.322, 9.556, 6.434], [4.019, 7.942, 6.853], [8.679, 4.283, 8.708], [5.403, 6.005, 10.167], [9.753, 6.398, 12.11], [1.177, 5.092, 6.717], [6.14, 9.698, 8.052], [0.122, 8.522, 5.872], [1.417, 1.982, 13.173], [4.744, 5.787, 8.715], [5.435, 4.437, 6.099], [9.903, 0.354, 8.97], [6.594, 4.117, 13.38], [5.652, 0.36, 5.774], [0.051, 3.935, 6.495], [6.606, 5.364, 14.49], [9.838, 3.474, 7.89], [4.984, 3.207, 10.129], [8.956, 8.503, 7.908], [1.729, 0.184, 10.479], [3.266, 0.148, 11.002], [6.131, 2.382, 9.312], [4.578, 7.365, 8.289], [5.369, 8.294, 6.021], [9.338, 4.465, 5.541], [5.984, 7.279, 11.042], [8.583, 6.984, 5.63], [2.973, 9.179, 6.762], [0.548, 2.378, 10.516], [1.333, 9.26, 6.719], [5.412, 1.902, 7.936], [2.658, 3.701, 11.575], [9.041, 8.372, 6.286], [5.199, 7.193, 12.458], [1.845, 1.586, 6.618], [8.871, 8.738, 12.79], [5.596, 4.886, 7.662], [4.169, 3.075, 11.541], [5.697, 10.077, 9.545], [3.397, 1.702, 6.208], [0.93, 2.248, 16.617], [3.217, 5.222, 8.401], [0.969, 8.95, 8.276], [6.674, 5.241, 5.401], [6.497, 7.823, 24.173], [6.256, 9.436, 13.434], [10.454, 6.084, 24.546], [9.638, 0.771, 18.879], [0.403, 0.887, 20.505], [7.005, 1.149, 19.46], [2.396, 9.58, 24.594], [5.2, 9.572, 24.543], [2.714, 4.325, 22.77], [10.495, 4.336, 22.583], [4.012, 9.603, 20.941], [7.123, 4.022, 19.584], [2.396, 6.074, 24.587], [7.97, 0.826, 22.782], [6.496, 0.823, 24.17], [7.642, 9.577, 24.599], [0.391, 4.3, 20.572], [0.001, 0.827, 22.586], [7.657, 10.114, 17.34], [10.446, 2.588, 24.537], [2.72, 0.825, 22.778], [1.033, 10.101, 15.923], [5.251, 7.817, 22.584], [7.973, 7.83, 22.788], [2.859, 9.517, 19.2], [1.332, 6.05, 20.27], [4.109, 10.389, 14.982], [5.243, 4.322, 22.577], [2.39, 2.579, 24.588], [9.254, 7.798, 19.006], [5.33, 0.71, 20.437], [9.363, 9.592, 20.906], [8.025, 6.051, 19.278], [0.003, 7.841, 22.594], [4.554, 2.58, 20.748], [7.967, 4.331, 22.776], [3.834, 6.074, 23.06], [7.637, 2.576, 24.588], [9.085, 6.08, 23.072], [1.246, 4.329, 24.166], [0.166, 4.168, 17.037], [5.249, 0.819, 22.582], [8.36, 0.248, 14.848], [5.199, 6.068, 24.538], [5.408, 7.767, 20.484], [3.415, 7.036, 16.579], [8.013, 9.514, 19.258], [7.769, 4.221, 15.834], [5.195, 2.575, 24.535], [9.368, 6.03, 20.926], [4.747, 5.132, 18.538], [1.252, 7.83, 24.176], [1.247, 0.829, 24.171], [4.064, 6.08, 20.967], [3.836, 9.576, 23.065], [7.642, 6.073, 24.597], [9.08, 2.58, 23.063], [6.774, 7.752, 18.821], [10.452, 9.588, 24.557], [3.83, 2.576, 23.058], [6.56, 9.489, 20.673], [3.474, 1.861, 16.764], [4.595, 0.09, 18.602], [8.343, 2.552, 19.128], [7.429, 5.574, 17.319], [6.492, 4.324, 24.165], [0.228, 7.831, 20.365], [9.089, 9.58, 23.077], [2.721, 7.828, 22.781], [5.277, 4.505, 20.361], [8.538, 2.679, 17.086], [1.369, 2.61, 20.797], [9.409, 8.253, 15.653], [1.392, 7.887, 16.096], [2.247, 1.074, 14.923], [9.34, 2.57, 20.903], [1.95, 0.935, 18.799], [2.722, 6.045, 18.495], [9.656, 0.574, 16.597], [5.93, 8.575, 15.797], [7.908, 8.872, 14.64], [1.405, 9.591, 20.644], [1.494, 8.184, 18.516], [9.71, 4.358, 18.844], [4.422, 8.66, 13.807], [5.526, 0.233, 16.659], [3.89, 1.48, 11.739], [2.668, 8.06, 14.212], [0.999, 5.884, 16.997], [9.603, 4.572, 15.434], [4.122, 7.897, 18.943], [7.012, 2.941, 14.444], [5.485, 6.847, 17.138], [1.969, 3.695, 18.337], [6.612, 6.134, 20.721]]}, "structure_after_r2SCAN": {"cell_angstrom": [10.5, 10.5, 30.0], "elements": "O Si O O O O O O Si Si O O O Si O O O Si O O Si O O O Si Si O Si Si Si Si O O O O O O Si Si O Si O Si O O O O O Si Si O O O Si O O O Si O O Si O Si O O Si Si O O O O O Hf O O O Hf O O O O O O O O O Hf O Hf O O O O O O O Hf O O O O O Hf O Hf O O O Hf O Hf Hf Hf O O O Hf O Hf Hf O O O Hf Hf O Hf O Hf O O Hf O O O Hf O Hf Hf Hf O Hf O O O Eu Eu O O Eu Eu O U O O O U Eu O O O O O O Eu O O", "tags": "11000011000111110101000110110001100010001001010111000100100101010110100021211122221122221212212211122111121222221212111121122122212211111212211111111111111111111111111", "positions_angstrom": [[-0.031, 4.088, 12.238], [0.8, 1.153, 9.497], [7.84, 9.416, 5.868], [8.157, 5.403, 7.658], [1.144, 0.239, 6.115], [3.814, 4.537, 5.856], [5.891, 8.734, 10.414], [6.511, 0.923, 10.009], [5.002, 1.686, 6.391], [2.759, 5.348, 6.818], [5.724, 2.92, 5.645], [5.056, 3.884, 12.595], [4.118, 10.397, 9.739], [2.376, 2.028, 17.38], [7.763, 4.479, 12.286], [7.471, 7.17, 11.476], [7.448, 3.324, 9.166], [9.229, 4.948, 11.703], [1.737, 1.59, 8.237], [3.375, 9.61, 12.288], [8.158, 5.497, 6.03], [0.932, 2.723, 5.917], [3.029, 6.828, 6.237], [9.193, 4.972, 10.073], [8.997, 7.784, 11.56], [9.995, 9.21, 8.921], [9.728, 8.415, 10.287], [1.103, 3.025, 11.798], [6.322, 9.556, 6.434], [4.019, 7.942, 6.853], [8.679, 4.283, 8.708], [5.525, 5.974, 10.103], [9.695, 6.456, 12.16], [1.177, 5.092, 6.717], [6.14, 9.698, 8.052], [0.122, 8.522, 5.872], [1.292, 1.979, 12.992], [4.744, 5.787, 8.715], [5.435, 4.437, 6.099], [9.903, 0.354, 8.97], [6.485, 4.212, 13.304], [5.652, 0.36, 5.774], [0.051, 3.935, 6.495], [6.544, 5.421, 14.466], [9.838, 3.474, 7.89], [4.976, 3.172, 10.119], [8.956, 8.503, 7.908], [1.724, 0.251, 10.515], [3.25, 0.174, 11.08], [6.143, 2.366, 9.303], [4.578, 7.365, 8.289], [5.369, 8.294, 6.021], [9.338, 4.465, 5.541], [5.898, 7.262, 11.054], [8.583, 6.984, 5.63], [2.973, 9.179, 6.762], [0.452, 2.438, 10.404], [1.333, 9.26, 6.719], [5.412, 1.902, 7.936], [2.593, 3.709, 11.445], [9.041, 8.372, 6.286], [4.838, 7.027, 12.28], [1.845, 1.586, 6.618], [9.006, 8.951, 12.677], [5.596, 4.886, 7.662], [4.111, 3.115, 11.495], [5.695, 10.068, 9.548], [3.397, 1.702, 6.208], [1.057, 2.119, 16.278], [3.217, 5.222, 8.401], [0.969, 8.95, 8.276], [6.674, 5.241, 5.401], [6.69, 7.638, 23.766], [6.122, 8.974, 13.216], [10.646, 5.899, 24.139], [9.859, 0.692, 18.494], [0.611, 0.695, 20.106], [7.253, 1.02, 19.404], [2.588, 9.395, 24.186], [5.393, 9.387, 24.135], [2.907, 4.14, 22.362], [10.687, 4.151, 22.176], [4.165, 9.38, 20.514], [7.305, 3.848, 19.237], [2.589, 5.89, 24.18], [8.163, 0.641, 22.375], [6.689, 0.638, 23.762], [7.835, 9.392, 24.192], [0.602, 4.062, 20.191], [0.194, 0.642, 22.179], [7.75, 10.078, 17.292], [10.639, 2.403, 24.13], [2.913, 0.64, 22.371], [1.072, 10.016, 15.583], [5.444, 7.632, 22.177], [8.165, 7.645, 22.381], [3.077, 9.363, 18.753], [1.492, 5.869, 19.889], [4.077, 9.942, 14.922], [5.436, 4.137, 22.169], [2.583, 2.394, 24.181], [9.466, 7.606, 18.65], [5.491, 0.537, 20.071], [9.579, 9.423, 20.534], [8.21, 5.858, 19.003], [0.195, 7.656, 22.186], [4.713, 2.408, 20.391], [8.159, 4.146, 22.369], [4.027, 5.889, 22.652], [7.83, 2.392, 24.181], [9.277, 5.895, 22.665], [1.439, 4.144, 23.759], [0.389, 4.025, 16.678], [5.442, 0.634, 22.174], [7.719, 0.098, 14.791], [5.392, 5.883, 24.131], [5.554, 7.572, 20.083], [3.711, 7.228, 15.628], [8.168, 9.284, 19.014], [7.899, 4.056, 15.632], [5.388, 2.39, 24.128], [9.559, 5.847, 20.555], [4.941, 4.921, 18.135], [1.445, 7.645, 23.769], [1.44, 0.644, 23.764], [4.226, 5.896, 20.532], [4.028, 9.391, 22.658], [7.835, 5.888, 24.19], [9.273, 2.395, 22.656], [6.982, 7.531, 18.522], [10.645, 9.403, 24.15], [4.023, 2.391, 22.651], [6.679, 9.274, 20.337], [3.619, 1.787, 16.377], [4.788, -0.005, 18.245], [8.525, 2.351, 18.805], [7.696, 5.43, 17.045], [6.685, 4.139, 23.757], [0.429, 7.656, 19.997], [9.281, 9.395, 22.67], [2.914, 7.643, 22.374], [5.47, 4.301, 19.984], [8.463, 2.477, 16.751], [1.587, 2.398, 20.421], [9.319, 8.444, 15.402], [1.151, 7.788, 15.731], [2.367, 0.922, 14.54], [9.58, 2.443, 20.527], [2.144, 0.752, 18.401], [2.896, 5.891, 18.159], [9.567, 0.385, 16.167], [6.226, 8.484, 15.67], [7.711, 8.639, 14.27], [1.592, 9.393, 20.172], [1.721, 7.977, 18.072], [9.905, 4.152, 18.452], [4.04, 8.224, 13.83], [5.828, 0.242, 16.227], [3.863, 1.526, 11.826], [2.135, 7.86, 13.721], [1.349, 5.656, 16.524], [9.706, 4.411, 15.162], [4.332, 7.717, 18.429], [6.88, 2.966, 14.282], [5.742, 6.597, 16.728], [2.113, 3.524, 18.031], [6.761, 5.94, 20.389]]}, "run_times": ["melt and quench of 2 cells with the learned potential PET-MAD, 64 runs (167 atoms): 3,577 to 6,317 s each on 4 vCPUs (AMD EPYC, Intel Xeon).", "r²SCAN relaxation in VASP, 128 runs (167 atoms): 1,064 to 16,756 s each on 16 vCPUs (AMD EPYC, Intel Xeon).", "HSE06 single point in VASP, 4 runs (167 atoms): 1,799 to 2,546 s each on 16 vCPUs (AMD EPYC)."]}